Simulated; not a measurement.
{"material": "amorphous SiO₂/largely crystalline HfO₂ with an oxide layer of 75% Ac and 25% Mg", "family": "dipole layers between amorphous silica and largely crystalline hafnia", "design": {"dopant": "Mg", "codopant": "Ac", "share": 75}, "added_cations_1e14_per_cm2": {"Ac": 5.44, "Mg": 1.81}, "method": "Learned potentials made this structure. NEP89 quenched the two films, and PET-MAD relaxed them, and then, with every mass set to 25 u, melted the middle of the stack at 5000 K, held it at 3200 K for 4.5 ps, cooled it to 1400 K in 9 ps and then to 100 K, and relaxed it. r²SCAN at 500 eV (PAW, Γ point, dipole correction) then relaxed it for up to 12 steps, towards 0.12 eV/Å. Atoms tagged 0 stayed where the potentials put them, and those tagged 2 moved as one body. The undoped stacks' and crystalline oxides' values were calculated beforehand in the DFT code, with the same PAW files. A threshold shift is the vacuum step of a blank, which is the same stack with a layer of HfO₂, less this stack's.", "check_against_measurements": "This method missed its check: for six elements, differences between mean shifts were 0.32 V off, where 0.25 was allowed and predicting no change gives 0.44. That supports a large change's direction, and not its size. The other quantities are unchecked. No measured shift was compared for Ac.", "limits": "There is no silicon channel, gate metal or fixed charge, and the layer was put at the interface by hand. The potentials have no explicit long-range electrostatics. PET-MAD's energies favour large dipoles more than r²SCAN's do, so it probably exaggerates differences between layers. The slab's free faces can set its gap. The melt's height is fixed by an assumed volume for each oxide, which the added thickness mostly repeats.", "note": "This is one small glass. Its step scatters from glass to glass by 0.6 to 1.2 V, depending on the layer, so only the mean of many is a prediction. A state's shares are as the DFT code divides it among the atoms, and another division would give other shares.", "zero_of_the_shifts": "The blank only adds HfO₂ to HfO₂, which should shift nothing, yet its vacuum step lies 0.26 ± 0.05 V from that of the stack with no layer, for an unknown cause. So the zero of these shifts is unsure by about that much, and those from the blank were mostly more negative than the measured ones.", "threshold_shift_of_all_cells_V": {"mean": -0.437, "standard_error": 0.076, "cells": 127, "mean_from_the_stack_with_no_layer": -0.168}, "r2SCAN": {"vacuum_step_hafnia_less_silica_eV": -0.461, "slab_gap_eV": 3.879, "highest_filled_state_shares": {"O": 0.95, "Si": 0.0, "Hf": 0.05, "Ac": 0.0, "Mg": 0.0}, "lowest_empty_state_shares": {"O": 0.41, "Si": 0.0, "Hf": 0.59, "Ac": 0.0, "Mg": 0.0}, "threshold_shift_V": -1.538, "largest_force_left_eV_per_angstrom": 0.094, "dopants": {"Ac": {"effective_coordination_number": 5.96, "oxygen_bond_angstrom": 2.533, "share_of_its_oxygens_on_Si": 0.31, "share_of_its_oxygens_on_Hf": 0.72}, "Mg": {"effective_coordination_number": 4.17, "oxygen_bond_angstrom": 1.989, "share_of_its_oxygens_on_Si": 0.89, "share_of_its_oxygens_on_Hf": 0.33}}, "Si_O_Si_bridges": 41, "oxygens_on_one_Si": 14, "O_O_bonds": 0}, "HSE06_on_that_structure": {"vacuum_step_hafnia_less_silica_eV": -0.552, "slab_gap_eV": 4.962}, "structure_from_the_learned_potentials": {"cell_angstrom": [10.5, 10.5, 29.0], "elements": "O O O O Si O O Si O O O Si O O Si O O Si O O O O O O O O O O Si O Si O Si O O Si O Si O O O O Si O Si O O Si O O Si Si Si O O Si O O O O O Si Si O Si Si O Si Si Si O O O O O O O O O O O Hf Hf O Hf Hf O O O O O O O O O O O O O Hf O Hf O Hf O O O Hf O O O O Hf O O O O O Hf O Hf O Hf Hf Hf Hf Hf Hf Hf Hf O O O Hf Hf O O Hf O O O Hf O Hf Ac O Mg O Ac O Ac Mg O O O O O Ac O O Ac Ac O", "tags": "1011110101001111001100110100100110001000100101010101011100000001010010011121111122212121112221212222221212111222111122121121111121221222222211121111111111111111111", "positions_angstrom": [[1.332, 1.797, 9.866], [8.316, 8.392, 5.255], [6.17, 3.592, 10.593], [0.858, 0.039, 11.813], [1.218, 1.613, 11.498], [0.06, 5.882, 12.274], [6.318, 6.711, 5.076], [4.632, 3.679, 10.177], [1.421, 1.264, 5.33], [3.792, 10.012, 9.924], [6.534, 1.057, 5.755], [5.37, 5.598, 5.768], [4.706, 7.975, 11.394], [4.24, 4.933, 9.245], [7.565, 0.034, 10.722], [10.481, 2.577, 11.944], [9.181, 1.003, 5.396], [1.27, 0.757, 8.627], [6.115, 0.545, 10.253], [8.236, 3.492, 12.478], [0.269, 9.429, 5.531], [5.67, 9.144, 5.563], [10.137, 8.308, 11.17], [3.532, 7.478, 8.993], [2.613, 5.385, 7.371], [8.173, 6.834, 12.083], [7.86, 4.992, 7.932], [8.038, 2.604, 7.113], [5.145, 1.003, 15.745], [3.978, 0.631, 5.531], [2.709, 4.539, 5.987], [9.356, 6.254, 9.788], [3.575, 8.448, 10.279], [3.137, 3.019, 6.284], [5.168, 0.045, 7.828], [8.206, 8.943, 8.155], [1.016, 9.794, 9.327], [0.126, 0.5, 5.913], [1.202, 4.577, 5.394], [2.591, 0.856, 7.7], [3.881, 3.991, 11.617], [9.595, 8.329, 7.576], [6.825, 8.054, 5.837], [5.928, 8.072, 13.564], [2.78, 1.459, 6.199], [4.266, 2.18, 9.484], [8.992, 4.563, 5.592], [9.61, 6.767, 11.311], [10.44, 6.802, 5.602], [3.639, 9.472, 13.488], [10.389, 5.257, 6.075], [0.892, 9.236, 10.847], [3.793, 6.082, 8.211], [8.528, 1.321, 10.798], [9.263, 3.694, 9.842], [4.329, 8.104, 13.128], [3.939, 5.173, 5.099], [8.042, 10.459, 7.589], [7.034, 8.044, 7.466], [0.086, 0.824, 7.526], [4.993, 6.322, 7.168], [9.786, 8.22, 5.961], [7.77, 4.099, 6.582], [7.932, 9.187, 9.771], [9.235, 4.966, 8.802], [4.799, 0.65, 9.298], [6.305, 4.276, 5.924], [5.329, 0.082, 6.205], [9.029, 2.852, 11.214], [7.97, 1.132, 6.478], [10.423, 5.112, 7.71], [2.192, 8.29, 11.099], [6.529, 0.172, 15.407], [1.647, 1.191, 15.259], [5.828, 7.042, 23.87], [10.332, 6.842, 20.24], [4.685, 3.651, 20.255], [8.128, 1.651, 18.166], [4.582, 10.355, 20.254], [1.897, 3.904, 19.964], [8.591, 1.791, 22.108], [1.871, 8.788, 23.496], [4.457, 0.039, 22.397], [8.187, 7.838, 15.268], [9.704, 3.541, 22.397], [8.888, 3.52, 18.308], [5.869, 5.285, 21.914], [9.713, 3.328, 20.136], [5.488, 2.244, 16.79], [8.14, 3.725, 16.249], [8.27, 7.037, 23.922], [3.018, 0.038, 23.921], [3.342, 5.289, 22.109], [0.219, 3.15, 17.444], [0.577, 7.04, 23.868], [1.781, 6.073, 18.182], [5.828, 3.538, 23.872], [0.62, 8.787, 21.911], [3.018, 3.538, 23.924], [1.87, 5.288, 23.496], [8.269, 0.038, 23.92], [7.123, 8.787, 23.497], [3.995, 0.135, 16.459], [1.871, 1.786, 23.496], [4.822, 8.392, 17.941], [0.619, 5.289, 21.91], [5.054, 5.416, 17.623], [8.836, 6.921, 19.027], [4.122, 6.791, 20.213], [3.341, 1.79, 22.108], [8.593, 8.788, 22.107], [8.59, 5.289, 22.106], [10.07, 8.638, 16.007], [6.133, 4.712, 14.707], [6.958, 4.085, 18.717], [9.396, 5.485, 17.878], [8.269, 3.54, 23.924], [5.869, 1.78, 21.914], [5.523, 5.33, 19.634], [0.618, 1.78, 21.912], [0.801, 5.024, 16.609], [6.938, 6.916, 19.683], [7.121, 1.787, 23.498], [6.191, 4.099, 16.574], [5.539, 8.686, 19.672], [1.832, 5.802, 20.14], [2.02, 0.22, 16.926], [0.932, 2.169, 19.889], [4.456, 3.54, 22.4], [8.959, 10.431, 18.633], [3.018, 7.038, 23.922], [5.869, 8.786, 21.914], [1.613, 8.81, 16.447], [9.707, 0.039, 22.395], [7.121, 5.288, 23.498], [3.341, 8.788, 22.107], [0.578, 3.54, 23.866], [4.456, 7.04, 22.397], [5.829, 0.04, 23.87], [0.577, 0.039, 23.868], [4.62, 1.648, 14.363], [7.451, 9.353, 14.255], [10.292, 0.123, 17.03], [9.707, 7.039, 22.395], [5.783, 1.663, 19.399], [9.193, 8.464, 17.859], [2.947, 0.724, 13.811], [3.561, 6.805, 13.676], [8.673, 5.575, 14.224], [10.051, 0.403, 20.132], [2.097, 4.822, 13.227], [6.703, 7.95, 11.644], [9.361, 9.985, 14.576], [0.136, 4.152, 14.784], [2.377, 2.026, 12.492], [2.524, 5.046, 15.672], [7.152, 9.848, 19.298], [9.89, 1.9, 15.209], [7.404, 9.811, 12.176], [2.082, 1.135, 18.68], [3.553, 7.168, 16.441], [5.852, 3.144, 12.854], [0.067, 6.701, 15.653]]}, "structure_after_r2SCAN": {"cell_angstrom": [10.5, 10.5, 29.0], "elements": "O O O O Si O O Si O O O Si O O Si O O Si O O O O O O O O O O Si O Si O Si O O Si O Si O O O O Si O Si O O Si O O Si Si Si O O Si O O O O O Si Si O Si Si O Si Si Si O O O O O O O O O O O Hf Hf O Hf Hf O O O O O O O O O O O O O Hf O Hf O Hf O O O Hf O O O O Hf O O O O O Hf O Hf O Hf Hf Hf Hf Hf Hf Hf Hf O O O Hf Hf O O Hf O O O Hf O Hf Ac O Mg O Ac O Ac Mg O O O O O Ac O O Ac Ac O", "tags": "1011110101001111001100110100100110001000100101010101011100000001010010011121111122212121112221212222221212111222111122121121111121221222222211121111111111111111111", "positions_angstrom": [[1.422, 1.792, 9.836], [8.316, 8.392, 5.255], [6.307, 3.587, 10.386], [0.944, -0.022, 11.763], [1.353, 1.535, 11.455], [0.104, 5.738, 12.129], [6.318, 6.711, 5.076], [4.758, 3.656, 10.057], [1.421, 1.264, 5.33], [3.887, 10.004, 9.952], [6.534, 1.057, 5.755], [5.37, 5.598, 5.768], [4.847, 7.811, 11.196], [4.261, 4.926, 9.201], [7.666, 0.001, 10.7], [10.617, 2.512, 11.856], [9.181, 1.003, 5.396], [1.27, 0.757, 8.627], [6.22, 0.56, 10.242], [8.317, 3.318, 12.306], [0.269, 9.429, 5.531], [5.67, 9.144, 5.563], [10.229, 8.242, 11.058], [3.531, 7.513, 8.894], [2.613, 5.385, 7.371], [8.325, 6.992, 12.238], [7.86, 4.992, 7.932], [8.038, 2.604, 7.113], [5.66, 0.409, 15.376], [3.978, 0.631, 5.531], [2.709, 4.539, 5.987], [9.207, 6.222, 9.832], [3.664, 8.422, 10.226], [3.137, 3.019, 6.284], [5.168, 0.045, 7.828], [8.206, 8.943, 8.155], [1.055, 9.781, 9.285], [0.126, 0.5, 5.913], [1.202, 4.577, 5.394], [2.591, 0.856, 7.7], [4.017, 3.894, 11.49], [9.595, 8.329, 7.576], [6.825, 8.054, 5.837], [6.09, 7.866, 13.388], [2.78, 1.459, 6.199], [4.344, 2.162, 9.392], [8.992, 4.563, 5.592], [9.658, 6.744, 11.323], [10.44, 6.802, 5.602], [3.737, 9.223, 13.155], [10.389, 5.257, 6.075], [0.98, 9.179, 10.791], [3.793, 6.082, 8.211], [8.722, 1.215, 10.609], [9.403, 3.635, 9.737], [4.511, 7.882, 12.947], [3.939, 5.173, 5.099], [8.042, 10.459, 7.589], [7.034, 8.044, 7.466], [0.086, 0.824, 7.526], [4.993, 6.322, 7.168], [9.786, 8.22, 5.961], [7.77, 4.099, 6.582], [7.927, 9.117, 9.751], [9.235, 4.966, 8.802], [4.881, 0.639, 9.309], [6.305, 4.276, 5.924], [5.329, 0.082, 6.205], [9.175, 2.745, 11.077], [7.97, 1.132, 6.478], [10.423, 5.112, 7.71], [2.272, 8.235, 11.01], [7.08, -0.37, 15.126], [2.074, 0.73, 15.039], [6.402, 6.366, 23.522], [10.873, 6.14, 19.897], [5.223, 2.975, 19.943], [8.673, 1.002, 17.802], [5.128, 9.649, 19.921], [2.428, 3.247, 19.623], [9.165, 1.114, 21.76], [2.445, 8.111, 23.148], [5.031, -0.638, 22.049], [8.593, 7.275, 15.19], [10.278, 2.864, 22.049], [9.384, 2.871, 18.016], [6.443, 4.609, 21.566], [10.218, 2.695, 19.831], [5.933, 1.645, 16.456], [8.558, 3.069, 15.961], [8.844, 6.36, 23.574], [3.592, -0.638, 23.573], [3.916, 4.613, 21.76], [0.744, 2.494, 17.252], [1.151, 6.364, 23.52], [2.287, 5.434, 17.87], [6.402, 2.862, 23.524], [1.194, 8.11, 21.563], [3.592, 2.862, 23.576], [2.444, 4.612, 23.148], [8.843, -0.639, 23.572], [7.697, 8.111, 23.149], [4.496, -0.47, 16.057], [2.445, 1.11, 23.148], [5.477, 7.778, 17.562], [1.193, 4.613, 21.562], [5.455, 4.743, 17.427], [9.385, 6.269, 18.678], [4.7, 6.167, 19.892], [3.915, 1.113, 21.76], [9.167, 8.111, 21.759], [9.164, 4.613, 21.758], [10.622, 8.021, 15.697], [6.508, 4.386, 14.648], [7.462, 3.446, 18.425], [9.856, 4.84, 17.482], [8.843, 2.864, 23.576], [6.443, 1.104, 21.566], [6.064, 4.668, 19.36], [1.192, 1.103, 21.564], [1.306, 4.36, 16.323], [7.501, 6.242, 19.35], [7.695, 1.11, 23.15], [6.634, 3.492, 16.384], [6.114, 8.001, 19.322], [2.37, 5.144, 19.804], [2.536, -0.377, 16.571], [1.452, 1.523, 19.491], [5.03, 2.863, 22.052], [9.491, 9.775, 18.305], [3.592, 6.362, 23.574], [6.443, 8.11, 21.566], [2.147, 8.213, 16.123], [10.281, -0.637, 22.047], [7.695, 4.612, 23.15], [3.915, 8.112, 21.759], [1.152, 2.864, 23.518], [5.03, 6.364, 22.049], [6.402, -0.637, 23.522], [1.151, -0.638, 23.52], [5.144, 1.121, 14.014], [7.929, 8.701, 14.015], [10.804, -0.507, 16.7], [10.281, 6.363, 22.047], [6.254, 0.972, 19.012], [9.825, 7.818, 17.59], [3.312, 0.506, 13.56], [3.798, 6.548, 13.477], [9.006, 5.054, 14.184], [10.594, -0.25, 19.789], [2.206, 4.638, 12.996], [6.837, 7.932, 11.433], [9.864, 9.293, 14.238], [0.478, 3.564, 14.597], [2.575, 1.897, 12.386], [2.978, 4.414, 15.314], [7.712, 9.192, 18.981], [10.242, 1.251, 14.982], [7.574, 9.769, 12.12], [2.642, 0.48, 18.353], [4.089, 6.528, 16.155], [5.94, 3.019, 12.714], [0.61, 6.09, 15.331]]}, "run_times": ["melt and quench of 2 cells with the learned potential PET-MAD, 64 runs (163 atoms): 2,132 to 4,833 s each on 4 vCPUs (AMD EPYC, Intel Xeon).", "r²SCAN relaxation, 127 runs (163 atoms): 269 to 2,180 s each on 16 vCPUs (AMD EPYC, Intel Xeon).", "HSE06 single point, 4 runs (163 atoms): 701 to 1,604 s each on 16 vCPUs (AMD EPYC, Intel Xeon)."]}